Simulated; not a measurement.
{"formula": "CaInNbO5", "space_group": "C2/c", "property": "Seebeck coefficient against doping and temperature", "of": {"carriers": "electrons"}, "method": {"name": "Boltzmann equation at a constant relaxation time, on r²SCAN's bands with spin–orbit coupling", "program": "The DFT code and BoltzTraP2 26.3.1", "known_error": "In our only tests with gaps over 1 eV in r²SCAN, on three oxides and TiCoSb, whose gaps reach 2.2 eV, it fell short of all 14 measured coefficients, typically by a third."}, "notes": ["BoltzTraP2 interpolated the bands from 218 k-points that symmetry leaves distinct, and misses further points near the edges by about 3 meV.", "Each mass is that of one parabolic band with as many electrons and the same conductivity or Seebeck coefficient.", "The values without an axis are for grains of all orientations side by side. In so low a symmetry the axes are the conductivity's principal ones, which are found anew at each doping and temperature.", "While one sign of carrier conducts, the coefficient depends on how the relaxation time changes with energy, and not on its length. The second set of values has scattering in proportion to the density of states, which in doped crystals missed measurements by more, nearly always falling short, and sometimes had the wrong sign.", "Doping only moves the Fermi level in the static crystal's bands, which is crude at 10²¹ per cm³. Phonon drag and polarons are left out, and whether the crystal can be so doped or so heated isn't calculated.", "The remaining notes are on the crystal's structure and ground state.", "In a wide-gap oxide of Ti, V, Nb, Ta, Mo or W, the gap in r²SCAN is typically 0 to 15% below the measured edge of absorption, by our tests."], "caution": "Some of these results are doubtful; see the notes after them.", "structure": {"cell": {"a": 7.721, "b": 9.15, "c": 7.783, "beta": 118.81}, "sites": [["Ca", "4e", 0, 0.3047, 0.25], ["In", "4e", 0, 0.663, 0.25], ["Nb", "4a", 0, 0, 0], ["O", "4e", 0, 0.0415, 0.25], ["O", "8f", 0.0144, 0.2178, 0.5366], ["O", "8f", 0.2092, 0.498, 0.8632]], "relaxed_in": "r²SCAN", "starting_structure": "a guess, made by putting other elements into a known structure and scaling its cell"}, "values": {"net_doping_per_cm3": [1e+18, 1e+19, 1e+20, 1e+21], "seebeck_coefficient_microvolt_per_K": {"300 K": [-432, -239, -83, -47], "600 K": [-538, -343, -169, -95], "900 K": [-641, -444, -260, -141]}, "seebeck_coefficient_with_scattering_by_density_of_states_microvolt_per_K": {"300 K": [-375, -186, -35, 70], "600 K": [-468, -272, -91, 41], "900 K": [-545, -348, -158, -3]}, "seebeck_coefficient_by_axis_microvolt_per_K": {"best conducting": {"300 K": [-428, -234, -90, -34], "600 K": [-546, -350, -174, -74], "900 K": [-637, -440, -253, -117]}, "second": {"300 K": [-438, -245, -75, -115], "600 K": [-521, -325, -145, -165], "900 K": [-612, -415, -229, -197]}, "third": {"300 K": [-428, -235, -81, 1], "600 K": [-556, -362, -202, -53], "900 K": [-694, -498, -319, -113]}}, "conductivity_over_relaxation_time_1e18_per_ohm_m_s": {"300 K": [0.044, 0.44, 3.7, 12], "600 K": [0.033, 0.32, 2.7, 11], "900 K": [0.019, 0.19, 1.7, 9.7]}, "conductivity_over_relaxation_time_by_axis_1e18_per_ohm_m_s": {"best conducting": {"300 K": [0.055, 0.54, 4.9, 19], "600 K": [0.042, 0.42, 3.6, 15], "900 K": [0.025, 0.25, 2.2, 12]}, "second": {"300 K": [0.054, 0.54, 4.3, 9.5], "600 K": [0.038, 0.37, 2.9, 9.7], "900 K": [0.02, 0.19, 1.7, 9.2]}, "third": {"300 K": [0.025, 0.24, 2.0, 8.5], "600 K": [0.018, 0.18, 1.5, 8.4], "900 K": [0.013, 0.13, 1.2, 7.6]}}, "fermi_level_above_the_conduction_band_bottom_eV": {"300 K": [-0.06, 0.0, 0.11, 0.29], "600 K": [-0.2, -0.08, 0.06, 0.24], "900 K": [-0.38, -0.21, -0.02, 0.19]}, "conductivity_mass_in_electron_masses": {"300 K": [0.63, 0.64, 0.76, 2.3], "600 K": [0.86, 0.88, 1.1, 2.5], "900 K": [1.5, 1.5, 1.7, 2.9]}, "seebeck_mass_in_electron_masses": {"300 K": [0.62, 0.62, 0.62, 1.6], "600 K": [0.71, 0.72, 0.78, 1.7], "900 K": [1.0, 1.1, 1.1, 1.9]}, "highest_power_factor_over_relaxation_time_1e10_W_per_m_K2_s": {"300 K": 3.1, "600 K": 10, "900 K": 19}, "doping_at_that_power_factor_per_cm3": {"300 K": 3e+19, "600 K": 1e+21, "900 K": 1e+21}, "seebeck_coefficient_at_that_power_factor_microvolt_per_K": {"300 K": -146, "600 K": -95, "900 K": -141}, "with_a_coefficient_of_at_least_100_microvolt_per_K": {"highest_power_factor_over_relaxation_time_1e10_W_per_m_K2_s": {"600 K": 8.6}, "doping_at_that_power_factor_per_cm3": {"600 K": 6e+20}, "seebeck_coefficient_at_that_power_factor_microvolt_per_K": {"600 K": -100}}, "gap_of_these_bands_eV": 3.18}, "ground_state": {"method": "r²SCAN", "program": "dft", "energy_above_hull_meV_per_atom": 144, "magnetic_order": "none"}, "notes_on_the_results": {"notes": ["The bands have a gap of 3.18 eV, against a gap of 3.18 eV without spin–orbit coupling.", "Within 0.3 eV of their bottom, the conduction bands have minima at Γ (one valley).", "The highest power factor is sought among the dopings of 10¹⁷ to 10²¹ per cm³ that give the coefficient the carriers' own sign, and leave the Fermi level within 0.5 eV of the gap. At 600 and 900 K it is still rising at one of those limits. At 600 K its coefficient is under 100 μV/K in size, so the carriers' own conduction of heat would leave a poor thermoelectric.", "The remaining notes are on the crystal's structure and ground state.", "The crystal's relaxation moved far from the starting structure."]}, "run_times": {"this_property": ["r²SCAN+SOC single point with band energies, 3 runs (16 atoms, 36 k-points): from 17 s (bands at 14 k-points) to 91 s (bands at 191 k-points) on 16 vCPUs (Intel Xeon), summing to 2.3 min.", "BoltzTraP2, band interpolation and Boltzmann transport (16 atoms, 14 bands, 218 irreducible k-points): 5 s on 4 vCPUs (AMD EPYC).", "BoltzTraP2, band interpolation and search for valleys (16 atoms, 14 bands, 218 irreducible k-points): 3 s on 4 vCPUs (AMD EPYC).", "Together these used 37 vCPU-minutes."]}}